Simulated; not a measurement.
{"formula": "Mg3AuZn2", "space_group": "Cmmm", "property": "orbital make-up of the electronic states", "method": {"name": "r²SCAN, with Löwdin's projections of the states", "program": "our DFT code", "known_error": "In our tests on 61 crystals, our DFT code and VASP agreed within 0.05 eV on a centre and 1 point on a share nine times in ten, but another choice of orbitals often changes a share by 10 to 60% of itself, and typically moves a centre by 0.1 eV, or by 0.3 for an early metal's d and 0.7 for a metal's p."}, "notes": ["Our DFT code projects the states on free atoms' orbitals, made orthogonal by Löwdin's method, and our own script averages over energy, so counts and shares are approximate.", "A shell's centre is the mean energy of the middle 80% of its filled states, over all its element's atoms, and its marks are the means around their 10% and 90% points. Its count includes its share of the bonds, so a formally empty shell has one too.", "In our tests against measurement (in arXiv:1505.05245 and arXiv:2007.11150), r²SCAN put the d states of Zn and Cd 1.6 to 3.2 eV too high.", "Energies are from the Fermi level, and states are counted down to −12 eV, or −17 for Zn 3d. A shell may have gaps between its marks, so its centre is a mean and needn't be a level. Weight in a distant band can pull a mark far out, and the centre too.", "Densities of states are of both spins, and are converged to about 5%, except beside narrow peaks and in dips. Those at the Fermi level are averaged over about 0.1 eV, so beside a steep edge they take in its tail.", "These states are calculated without spin–orbit coupling, which would split Au 5d."], "caution": "Some of these results are doubtful; see the notes after them.", "structure": {"cell": {"a": 4.551, "b": 13.676, "c": 3.348}, "sites": [["Mg", "2a", 0, 0, 0], ["Mg", "4i", 0, 0.3363, 0], ["Au", "2c", 0.5, 0, 0.5], ["Zn", "4j", 0, 0.1703, 0.5]], "relaxed_in": "r²SCAN", "starting_structure": "a calculated one from the Alexandria database"}, "values": {"filled_shells": {"Au 5d": {"electrons_per_atom": 9.8, "centre_eV": -5.27, "lower_mark_eV": -6.0, "upper_mark_eV": -4.3}, "Zn 3d": {"electrons_per_atom": 10.0, "centre_eV": -7.71, "lower_mark_eV": -7.9, "upper_mark_eV": -7.5}}, "states_at_the_fermi_level_per_eV_per_atom": 0.29, "mean_states_per_eV_per_atom_in_ranges_from_the_fermi_level": {"−1.5 to 0 eV": 0.29, "−0.3 to 0 eV": 0.3, "0 to 0.3 eV": 0.27, "0 to 1.5 eV": 0.29}, "shares_at_the_fermi_level_percent": {"Au 5d": 2, "the rest": 97}, "states_at_the_fermi_level_per_eV_per_atom_of_its_element": {"Au 5d": 0.043, "Zn 3d": 0.004}}, "ground_state": {"method": "r²SCAN", "program": "our DFT code", "energy_above_hull_meV_per_atom": 75, "magnetic_order": "none"}, "notes_on_the_results": {"notes": ["Within 1.5 eV of the Fermi level the density of states, per eV and atom and averaged over about 0.1 eV, is highest (0.32) at +1.15 eV. Within 1.5 eV of the Fermi level it is lowest (0.26) at +0.30 eV.", "The rest of the states lies in shells that aren't named, such as most elements' outer s, or in no orbital, as between the atoms. At the Fermi level it is so large that the named shells are a poor description. Most metals' empty p shells aren't projected on, so their neighbours' counts and shares take in part of that weight."]}, "run_times": {"this_property": ["Our DFT code, r²SCAN single point with density of states (6 atoms, 704 k-points, 4,500-point k-mesh for the density of states): 16 s on 16 vCPUs (AMD EPYC)."]}}